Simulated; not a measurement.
{"formula": "K5NaBr6", "space_group": "C2/m", "property": "band gap", "method": {"name": "HSE06, without phonons or spin–orbit coupling, but for the values that name the coupling", "program": "dft"}, "notes": ["The change that spin–orbit coupling makes to the gap is from HSE06 made self-consistent with it."], "values": {"band_gap_eV": 5.59, "gap_type": "direct", "valence_top_at": "Γ", "conduction_bottom_at": "Γ", "least_direct_gap_eV": 5.59, "band_gap_with_spin_orbit_eV": 5.42, "least_direct_gap_with_spin_orbit_eV": 5.42}, "structure": {"cell": {"a": 7.892, "b": 13.662, "c": 7.883, "beta": 109.54}, "sites": [["K", "2a", 0, 0, 0], ["K", "4g", 0, 0.3297, 0], ["K", "4h", 0, 0.1659, 0.5], ["Na", "2d", 0, 0.5, 0.5], ["Br", "4i", 0.2637, 0, 0.7411], ["Br", "8j", 0.2388, 0.341, 0.7402]], "relaxed_in": "r²SCAN+rVV10", "starting_structure": "a calculated one from the Alexandria database"}, "ground_state": {"method": "r²SCAN+rVV10", "program": "dft", "energy_above_hull_meV_per_atom": 11, "band_gap_eV": 4.97, "magnetic_order": "none"}, "notes_on_the_results": {"on_the_method": {"known_error": "In our tests on ten ionic halides to which it gave 4 to 6 eV, HSE06 was 1.1 to 2.6 eV narrower than the measured band gap."}}, "run_times": {"this_property": ["HSE06 single point with band energies, 2 runs (12 atoms): 10 s (12 k-points, bands at 3 k-points) and 20 s (18 k-points, bands at 4 k-points) on 16 vCPUs (Intel Xeon).", "r²SCAN+SOC single point with band energies (12 atoms, 3×3×3 k-mesh, with a search for the band edges over many further k-points): 11 s on 16 vCPUs (Intel Xeon).", "HSE06+SOC single point (12 atoms, 12 k-points): 26 s on 16 vCPUs (AMD EPYC).", "r²SCAN single point, 2 runs (12 atoms): 5 s (3×3×3 k-mesh) and 10 s (96 k-points) on 4 vCPUs (AMD EPYC).", "r²SCAN single point with band energies (12 atoms, 3×3×3 k-mesh, bands at 80 k-points): 8 s on 16 vCPUs (Intel Xeon).", "r²SCAN single point with band energies (12 atoms, 3×3×3 k-mesh, bands at 5 k-points): 5 s on 4 vCPUs (AMD EPYC).", "Together these used 21 vCPU-minutes."]}}